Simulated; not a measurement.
{"formula": "Hf3ZrMn2", "space_group": "P4/mmm", "property": "plasma frequency and Fermi velocity", "method": {"name": "r²SCAN", "program": "The DFT code and BoltzTraP2 26.3.1", "known_error": "In our tests on 28 metals, its plasma frequencies missed the measured ones by 13% in the median and were mostly too high, most of all in the magnets Fe and FeSn, at 1.7 and 2.6 times the measured."}, "notes": ["BoltzTraP2 interpolated the bands from 432 irreducible k-points. The sums over the Fermi surface are at 300 K, without spin–orbit coupling. The plasma frequency is Drude's, unscreened. All electrons are taken to have one mean free path λ, which isn't calculated. Correlations that make electrons heavier are left out.", "These are the figures of the magnetic order that is given, and can change much with that order.", "The remaining notes are on the crystal's structure and ground state.", "r²SCAN can give a metal moments that are too large, or that the real one lacks, and can choose the wrong order.", "r²SCAN's large moments on Mn made several metals' volumes over 5% too large in our tests."], "caution": "The crystal's structure or ground state is in some doubt; see the notes after the results.", "values": {"plasma_frequency_eV": 3.09, "rms_fermi_velocity_1e5_m_per_s": 3.03, "resistivity_times_mean_free_path_1e-16_ohm_m2": 16.9, "lowest_plasma_frequency_eV": 2.34, "highest_plasma_frequency_eV": 3.4, "resistivity_times_mean_free_path_along_best_axis_1e-16_ohm_m2": 13.8, "resistivity_times_mean_free_path_along_worst_axis_1e-16_ohm_m2": 31.0}, "structure": {"cell": {"a": 3.108, "c": 12.236}, "sites": [["Hf", "1a", 0, 0, 0], ["Hf", "2g", 0, 0, 0.3108], ["Zr", "1d", 0.5, 0.5, 0.5], ["Mn", "2h", 0.5, 0.5, 0.1535]], "relaxed_in": "r²SCAN", "starting_structure": "a calculated one from the Alexandria database"}, "ground_state": {"method": "r²SCAN", "program": "dft", "energy_above_hull_meV_per_atom": 114, "magnetic_order": "antiferromagnetic"}, "notes_on_the_results": {"notes": ["The plasma frequency is 3.40 eV in the ab plane and 2.34 along c, with a root mean square of 3.09. On their own k-mesh, these sums have 0.78 states per eV and atom at the Fermi level.", "The resistivity times λ is 13.8 × 10⁻¹⁶ Ω m² in the ab plane and 31.0 along c, with a harmonic mean of 16.9.", "The remaining notes are on the crystal's structure and ground state.", "Against the structure on which the magnetic orders were first compared, the lowest one's relaxation strains the crystal by up to 5.8% and shifts atoms by up to 0.05 Å."]}, "run_times": {"this_property": ["r²SCAN single point with band energies, 5 runs (6 atoms, 726 k-points, spin-polarised): from 18 s (bands at 84 k-points) to 37 s (bands at 432 k-points) on 16 vCPUs (AMD EPYC), summing to 2.4 min.", "BoltzTraP2, band interpolation and Boltzmann transport, 3 runs (6 atoms, 14 bands): from 5 s (84 irreducible k-points) to 5 s (432 irreducible k-points) on 4 vCPUs (AMD EPYC), summing to 15 s.", "Together these used 39 vCPU-minutes."]}}